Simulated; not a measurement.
{"formula": "HgZn2PuO6", "space_group": "P1", "property": "refractive index and optical absorption", "method": {"name": "r²SCAN by independent particles, moved to HSE06's gap, without excitons, local fields, phonons or spin–orbit coupling", "program": "dft", "known_error": "We have no test on magnets, and in our tests on 54 other crystals with direct gaps over 1.2 eV, it missed the refractive index measured below the gap by 3% on average."}, "notes": ["Spin–orbit coupling, which is left out, splits a partly filled f shell, and may change the gap and this spectrum markedly.", "The onsets share the error of HSE06's gap. We have no test on such magnets, and in our tests on four magnetic dioxides of actinides HSE06 missed the measured gap by 0.3 eV on average.", "The remaining notes are on the crystal's structure and ground state.", "A partly filled 5f shell has several states in r²SCAN, and a calculation can end in one that is up to 0.1 eV per atom above the lowest, with another gap and another ranking of the magnetic orders.", "r²SCAN puts the filled 5f levels of plutonium too high and the empty ones too low, so the real gap may be much wider than r²SCAN's, as it was by 1.5 to 2 eV in our tests of three dioxides.", "r²SCAN can choose the wrong magnetic order, or give one to a crystal that really has none."], "caution": "Some of these results are doubtful; see the notes after them.", "values": {"refractive_index_at_long_wavelengths": 2.17, "electronic_permittivity": 4.7, "refractive_index_at_589_nm": 2.29, "refractive_index_at_589_nm_by_polarisation": {"at 57° from a": 2.22, "at 52° from b": 2.23, "at 25° from c": 2.42}, "birefringence_at_long_wavelengths": 0.19, "birefringence_at_589_nm": 0.204, "abbe_number": null, "onset_of_direct_absorption_at_1_per_μm_eV": 2.55, "onset_above_band_gap_eV": 0.1, "onset_of_direct_absorption_at_10_per_μm_eV": 3.22, "direct_absorption_at_589_nm_per_μm": 0, "efficiency_of_an_ideal_solar_cell_0.5_μm_thick_by_direct_absorption_percent": 10.6}, "structure": {"cell": {"a": 5.421, "b": 5.426, "c": 5.712, "alpha": 75.94, "beta": 62.79, "gamma": 69.8}, "sites": [["Hg", "1a", 0, 0, 0], ["Zn", "1a", 0.327, 0.191, 0.1793], ["Zn", "1a", 0.7447, 0.6203, 0.8629], ["Pu", "1a", 0.5138, 0.5295, 0.4977], ["O", "1a", 0.0813, 0.7356, 0.7645], ["O", "1a", 0.3297, 0.2987, 0.4884], ["O", "1a", 0.4489, 0.8052, 0.1688], ["O", "1a", 0.5857, 0.3432, 0.8565], ["O", "1a", 0.692, 0.759, 0.5088], ["O", "1a", 0.9318, 0.2945, 0.2052]], "relaxed_in": "r²SCAN", "starting_structure": "a calculated one from the Alexandria database"}, "ground_state": {"method": "r²SCAN", "program": "dft", "energy_above_hull_meV_per_atom": 91, "magnetic_order": "ferromagnetic"}, "notes_on_the_results": {"notes": ["Every transition is moved up by 1.37 eV, which makes the least direct gap 2.53 eV, as in HSE06. The band gap in HSE06 is 2.45 eV, and without phonons nothing is absorbed between the two.", "The transition across r²SCAN's least direct gap, at Γ, is forbidden or nearly so: its Kane energy 2|p|²/m is under 0.01 eV. No transition at that point up to 3.0 eV higher has a mean Kane energy of 1 eV.", "Some polarisation reaches 1 per μm at 2.53 eV, and at 2.63 eV all of them do, a spread of 0.09 eV. The first polarisation lies at 7° from c and the last at 19° from b, 89° apart.", "Up to 10 eV, the mean ε₂, smoothed by 0.1 eV, has peaks of 3.7 at 6.2 eV and 3.8 at 7.8 eV.", "The mean index rises by 0.1984 from 656 to 486 nm, for an Abbe number of 6.5, which doesn't count, since the crystal absorbs at or near those wavelengths.", "Sunlight (AM1.5G) offers 6.8 mA/cm² above the band gap of 2.45 eV, of which a film 500 nm thick on a mirror, with no reflection at its front, absorbs 5.4 by direct transitions. With only the radiative loss of a perfect absorber with that gap, a film's efficiency would be 10.6%. That is as uncertain as the absorption near the edge.", "The shift exceeds the gap that it corrects, so the strength of the absorption near the edge is uncertain. Where that absorption is strong, the index is uncertain too, even at long wavelengths. In a magnet one shift for all transitions is crude, and those within an ion's own shell, which colour many such crystals, are missing. With Pu, spin–orbit coupling could lower the edge by anything from almost nothing to about 1.2 eV, and no value from this spectrum is corrected for that. If p, d or f levels of Hg and Pu form a band edge, spin–orbit coupling mixes them, which can brighten a weak or forbidden transition, though not one that parity forbids, and can shrink the spread between polarisations. r²SCAN misplaces the f levels of Pu, so the transitions from or to them are unreliable.", "The remaining notes are on the crystal's structure and ground state.", "The ground state's moments on plutonium are the spins alone, without the orbital moments that spin–orbit coupling brings. The real moments on plutonium, and their order, may be quite different, or they may vanish."]}, "run_times": {"this_property": ["HSE06 single point with band energies, 2 runs (10 atoms, 60 k-points, bands at 8 k-points, spin-polarised): 6.3 to 9.7 min each on 16 vCPUs (Intel Xeon).", "PBEsol+U single point, 2 runs (10 atoms, 3×3×3 k-mesh, spin-polarised): 21 to 23 s each on 4 vCPUs (Intel Xeon).", "PBEsol+U search for the lowest filling of the orbitals (10 atoms, 3×3×3 k-mesh, spin-polarised, light settings): 52 s on 4 vCPUs (Intel Xeon).", "r²SCAN single point with independent-particle optics, 2 runs (10 atoms, 384 k-points, spin-polarised): 2.5 min (1 k-point for the optics, 26 empty bands) and 8.0 min (43 empty bands, k·p interpolation between the k-points) on 16 vCPUs (Intel Xeon).", "Together these used 7.1 vCPU-hours."]}}